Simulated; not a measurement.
{"formula": "Sn5O(PO4)6", "space_group": "R-3", "property": "band gap", "method": {"name": "HSE06, without phonons or spin–orbit coupling, but for the values that name the coupling", "program": "dft", "known_error": "In our tests on crystals other than halides to which it gave 4 to 6 eV, HSE06 missed 14 measured band gaps by 0.4 eV on average, nearly always too narrow, and 28 edges of absorption by as much, either way."}, "notes": ["The change that spin–orbit coupling makes to the gap is from HSE06 made self-consistent with it."], "structure": {"cell": {"a": 8.389, "c": 26.364}, "sites": [["Sn", "3a", 0, 0, 0], ["Sn", "6c", 0, 0, 0.1739], ["Sn", "6c", 0, 0, 0.4287], ["P", "18f", 0.0269, 0.2939, 0.9103], ["O", "3b", 0, 0, 0.5], ["O", "18f", 0.0363, 0.8027, 0.4035], ["O", "18f", 0.0858, 0.8661, 0.7805], ["O", "18f", 0.087, 0.8587, 0.1285], ["O", "18f", 0.0848, 0.2278, 0.9566]], "relaxed_in": "r²SCAN", "starting_structure": "a calculated one from the Materials Project"}, "values": {"band_gap_eV": 4.71, "gap_type": "direct", "valence_top_at": "Γ", "conduction_bottom_at": "Γ", "least_direct_gap_eV": 4.71, "band_gap_with_spin_orbit_eV": 4.71, "least_direct_gap_with_spin_orbit_eV": 4.71}, "ground_state": {"method": "r²SCAN", "program": "dft", "energy_above_hull_meV_per_atom": 58, "band_gap_eV": 3.51, "band_gap_with_spin_orbit_eV": 3.51, "magnetic_order": "none"}, "run_times": {"this_property": ["HSE06 single point with band energies (36 atoms, 16 k-points, bands at 2 k-points): 25 s on 16 vCPUs (AMD EPYC).", "HSE06 single point (36 atoms, 2×2×2 k-mesh): 9 s on 16 vCPUs (AMD EPYC).", "HSE06+SOC single point (36 atoms, 2×2×2 k-mesh): 47 s on 32 vCPUs (AMD EPYC).", "Together these used 34 vCPU-minutes."]}}